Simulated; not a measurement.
{"material": "amorphous Ta₈₉Nb₁₁ oxide", "family": "optical oxide films and glasses", "design": {"base": "Ta", "second": "Nb", "second_percent": 11, "third": null, "third_percent": 0, "fourth": null, "fourth_percent": 0}, "nominal_atomic_percent": {"Nb": 3.14, "O": 71.43, "Ta": 25.43}, "method": "One cell of this glass, which learned potentials quenched from the melt and DFT then relaxed. One cell's values scatter about the glass's. Springs kept the hot anions from pairing. So fast a quench leaves more disorder than a real glass has, and the composition may really crystallise or unmix. VASP then calculated the cells in r²SCAN+rVV10 at one k-point, without spin. A cell counts as relaxed if no force is over 0.15 eV/Å. A learned potential proposes how the ions follow a strain or a field, and directions in which it slides are pinned. That can leave one cell's modulus a fifth too high. The moduli are Voigt's averages, an upper bound. Neighbours are counted within 1.32 times the cation's usual distance to its three nearest anions, and their means are over the cations. The mean bond length averages each kind of bond's median. The formation energy is from the elements' crystals and molecules, whose runs had their own cutoff and k-meshes, with no correction. The electrons' responses are plain r²SCAN's. The spectrum is of independent electrons on a finer mesh, with the empty bands raised by HSE06's shift. Tauc's line is fitted where α is 30,000 to 200,000 per cm, and no gap is given where it ends well below the cells' lowest transitions. The index is at 633 nm, from ε∞ in a finite field, with that spectrum's dispersion.", "check_against_measurements": {"summary": "Against measurements on dense films and bulk glasses of oxides and oxynitrides, this method's mean error, and its root-mean-square error in a change, were: density 1% low and 5% (45 cases); Young's modulus 18% low and 21% (29 cases); index 1% high and 3% (34 cases); dielectric constant κ 3% low and 37% (76 cases); Tauc gap 13% low and 23% (31 cases, and 1 with no value). Over amorphous materials of all sorts, they were 1% high and 2% for 50 bond lengths, and 1% high and 13% for 53 coordination numbers. No formation energy or thermal conductivity was compared.", "properties": {"density": {"bar": "met", "least_change_taken_as_resolved": "12%"}, "Young's modulus": {"bar": "missed, with an error in a change of 21% (23% among films), against a bar of 11% and 64% for predicting no change", "least_change_taken_as_resolved": "26%"}, "refractive index": {"bar": "missed, with an error in a change of 4.1% among films, against a bar of 3.5% and 19% for predicting no change", "least_change_taken_as_resolved": "7%"}, "dielectric constant κ": {"bar": "missed, with an error in a change of 37% (45% among films), against a bar of 15% and 90% for predicting no change", "least_change_taken_as_resolved": "57%"}, "Tauc gap": {"bar": "missed, with an error in a change of 23%, against a bar of 9% and 39% for predicting no change", "least_change_taken_as_resolved": "26%"}, "mean bond length": {"bar": "missed, with an error in a change of 2.7% among films, against a bar of 2% and 22% for predicting no change", "least_change_taken_as_resolved": "4%"}, "mean coordination number": {"bar": "missed, with an error in a change of 13% (15% among films), against a bar of 10% and 69% for predicting no change", "least_change_taken_as_resolved": "17%"}}}, "atoms_in_the_cell": {"Nb": 3, "O": 70, "Ta": 25}, "density_g_per_cm3": 7.551, "youngs_modulus_gpa": 106.017, "mean_coordination": 5.821, "mean_bond_length_angstrom": 1.976, "formation_energy_ev_per_atom": -3.02, "bulk_modulus_gpa": 84.014, "shear_modulus_gpa": 41.102, "failures": [], "structure_from_the_learned_potential": {"cubic_cell_side_angstrom": 11.011, "positions_angstrom": {"Nb": [[9.653, 5.053, 3.43], [9.298, 9.068, 7.12], [2.652, 2.536, 0.802]], "O": [[3.778, 8.788, 5.786], [3.402, 10.18, 8.073], [10.436, 3.956, 9.689], [1.039, 8.606, 3.562], [8.208, 9.037, 8.66], [3.489, 0.163, 3.824], [3.824, 1.07, 1.079], [10.297, 2.267, 7.529], [1.382, 1.313, 8.492], [8.863, 3.587, 2.49], [7.547, 2.837, 8.522], [2.776, 0.909, 6.345], [5.005, 5.33, 4.988], [10.251, 7.492, 7.986], [5.437, 10.852, 5.727], [10.385, 6.184, 4.907], [6.438, 6.426, 1.635], [2.122, 6.338, 4.258], [6.835, 2.305, 0.178], [5.979, 3.922, 2.098], [1.172, 5.514, 8.38], [9.138, 6.262, 2.093], [0.172, 6.713, 10.539], [3.799, 3.05, 4.749], [1.023, 1.788, 0.301], [1.011, 2.487, 5.451], [3.027, 3.93, 7.098], [9.854, 1.022, 10.152], [8.39, 7.568, 6.195], [6.852, 4.162, 6.333], [6.268, 4.934, 10.421], [4.067, 9.015, 2.548], [8.783, 6.09, 10.194], [2.126, 3.442, 9.896], [10.585, 10.326, 1.897], [5.058, 4.342, 8.366], [4.437, 3.285, 0.004], [0.417, 4.971, 2.717], [9.037, 10.841, 4.008], [7.972, 1.573, 6.0], [4.762, 1.671, 9.017], [7.648, 5.807, 4.174], [5.674, 7.88, 4.278], [1.598, 7.832, 6.668], [1.787, 7.295, 1.331], [10.328, 8.842, 5.237], [0.875, 0.227, 4.658], [10.637, 10.553, 7.099], [6.067, 10.666, 8.206], [9.13, 4.047, 5.251], [2.173, 9.794, 0.532], [6.759, 6.273, 7.62], [2.094, 2.321, 2.64], [4.165, 6.061, 2.441], [10.69, 9.524, 10.396], [8.608, 0.988, 1.568], [7.959, 10.018, 6.205], [5.084, 8.258, 8.541], [5.017, 9.721, 10.85], [3.901, 5.817, 10.249], [2.845, 4.436, 1.362], [6.868, 1.724, 3.612], [6.312, 10.183, 3.513], [6.579, 7.528, 10.278], [8.639, 8.68, 0.85], [9.189, 5.028, 7.545], [7.546, 10.581, 10.652], [5.3, 2.158, 6.586], [2.131, 8.216, 9.241], [3.804, 6.423, 7.798]], "Ta": [[10.773, 10.087, 3.749], [7.463, 2.433, 2.025], [6.541, 9.452, 9.523], [0.757, 7.474, 5.068], [10.339, 5.9, 9.015], [4.627, 9.674, 4.322], [0.761, 1.056, 6.73], [7.347, 0.14, 4.788], [3.834, 10.192, 1.13], [5.533, 6.348, 8.974], [0.155, 2.259, 9.636], [2.109, 5.898, 2.435], [8.6, 3.013, 6.877], [2.519, 1.774, 4.415], [5.842, 6.252, 3.589], [3.261, 8.347, 7.602], [9.315, 10.627, 0.389], [4.909, 4.939, 0.891], [2.823, 4.801, 8.753], [8.04, 6.974, 0.63], [1.077, 8.355, 10.727], [4.562, 0.561, 7.423], [8.056, 5.782, 6.168], [4.802, 3.893, 6.269], [6.021, 2.961, 9.638]]}}, "structure_relaxed_by_dft": {"cubic_cell_side_angstrom": 10.92, "positions_angstrom": {"Nb": [[9.581, 4.882, 3.472], [9.041, 9.098, 7.038], [2.62, 2.525, 0.765]], "O": [[3.666, 8.654, 5.766], [3.346, 10.123, 8.027], [10.387, 3.937, 9.658], [0.936, 8.425, 3.605], [8.141, 8.981, 8.689], [3.447, 0.072, 3.538], [3.822, 1.129, 1.049], [10.265, 2.243, 7.454], [1.451, 1.258, 8.38], [8.727, 3.727, 2.204], [7.461, 2.673, 8.393], [2.812, 0.825, 6.185], [5.013, 5.269, 4.954], [9.69, 7.089, 7.553], [5.372, 10.695, 5.637], [10.133, 6.146, 5.066], [6.428, 6.391, 1.648], [2.075, 6.279, 4.398], [6.748, 2.244, 0.161], [5.902, 3.918, 2.11], [1.156, 5.518, 8.295], [9.143, 6.339, 2.141], [0.042, 6.878, 10.268], [3.843, 2.963, 4.658], [1.036, 1.679, 0.239], [1.077, 2.472, 5.369], [3.064, 3.854, 7.014], [9.73, 1.068, 9.994], [7.966, 7.791, 5.927], [7.012, 4.223, 6.231], [6.23, 4.869, 10.341], [3.858, 8.699, 2.626], [8.668, 5.908, 10.13], [2.095, 3.441, 9.789], [10.523, 10.146, 1.849], [5.125, 4.332, 8.225], [4.385, 3.3, 10.893], [0.463, 4.897, 2.829], [8.773, 10.433, 3.887], [8.094, 1.582, 5.664], [4.632, 1.74, 8.868], [7.686, 5.738, 4.233], [5.723, 7.813, 4.286], [1.465, 7.858, 6.808], [1.646, 7.194, 1.351], [10.2, 8.764, 5.292], [0.791, 0.219, 4.582], [10.514, 10.47, 7.065], [5.959, 10.57, 8.229], [9.301, 3.779, 4.95], [2.214, 9.783, 0.675], [6.947, 6.259, 7.703], [2.032, 2.324, 2.588], [4.154, 6.036, 2.499], [10.683, 9.601, 10.238], [8.657, 1.051, 1.588], [7.821, 10.21, 6.318], [5.053, 8.211, 8.515], [5.034, 9.655, 0.082], [3.884, 5.779, 10.14], [2.818, 4.443, 1.39], [6.745, 1.726, 3.528], [6.103, 10.14, 3.322], [6.518, 7.456, 10.247], [8.584, 8.658, 0.738], [9.276, 4.735, 7.408], [7.467, 10.632, 10.601], [5.442, 2.109, 6.468], [2.243, 8.141, 9.335], [3.826, 6.365, 7.696]], "Ta": [[10.624, 9.919, 3.706], [7.405, 2.434, 1.943], [6.458, 9.385, 9.598], [0.673, 7.37, 5.203], [10.188, 5.752, 8.943], [4.537, 9.444, 4.273], [0.734, 1.032, 6.65], [7.177, 0.161, 4.646], [3.835, 10.155, 1.396], [5.556, 6.308, 8.907], [0.189, 2.215, 9.49], [2.112, 5.887, 2.536], [8.475, 2.985, 6.759], [2.512, 1.723, 4.322], [5.917, 6.175, 3.581], [3.218, 8.285, 7.627], [9.255, 10.585, 0.353], [4.838, 4.938, 0.909], [2.812, 4.796, 8.641], [8.08, 6.897, 0.693], [1.087, 8.395, 10.733], [4.533, 0.553, 7.335], [8.257, 6.006, 6.237], [4.831, 3.825, 6.181], [5.955, 2.951, 9.529]]}}, "run_times": ["melt and quench on the learned potential PET-MAD-S 1.6 (with VASP's single points, to correct its pressure), 6 runs (98 atoms): 4,353 to 10,570 s each on 4 vCPUs (AMD EPYC, Intel Xeon).", "r²SCAN+rVV10 relaxation in VASP, 6 runs (98 atoms): 532 to 1,570 s each on 16 vCPUs (AMD EPYC, Intel Xeon).", "r²SCAN response to a field in VASP, 4 runs (98 atoms): 1,392 to 4,024 s each on 16 vCPUs (AMD EPYC, Intel Xeon).", "r²SCAN+rVV10 force constants in VASP, 4 runs (98 atoms): 490 to 1,054 s each on 16 vCPUs (AMD EPYC, Intel Xeon).", "r²SCAN+rVV10 elastic constants in VASP, 6 runs (98 atoms): 915 to 1,708 s each on 16 vCPUs (AMD EPYC, Intel Xeon).", "HSE06 levels in VASP, 4 runs (98 atoms): 247 to 406 s each on 16 vCPUs (AMD EPYC, Intel Xeon).", "r²SCAN optical spectrum in VASP, 4 runs (98 atoms): 523 to 1,354 s each on 16 vCPUs (AMD EPYC, Intel Xeon)."]}